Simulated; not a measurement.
{"formula": "Ca2LaNbO6", "space_group": "R3", "property": "doping limits", "method": {"name": "r²SCAN supercells of the charged native defects, at one k-point, corrected for their size, and set against HSE06's band edges", "program": "VASP 6.6.1, with our DFT code for the band edges and the permittivity, and pydefect 0.10.1 for the correction", "known_error": "Where two crystals' limits differed by 0.75 eV or more, the one with the lower value had reached the higher measured carrier density in 26 of 26 p-type pairs, mostly against three oxides, and 36 of 47 n-type ones, and in wide gaps the limits can be too hopeful by 0.7 eV or more."}, "notes": ["A limit is the Fermi level at which the first of these native defects costs nothing, and says nothing of whether a dopant dissolves or is shallow.", "The remaining notes are on the crystal's structure and ground state.", "The crystal lies 60 meV per atom above another structure of this formula, one built by analogy with a form of Ca₂NdNbO₆, in space group Pc.", "In a wide-gap oxide of Ti, V, Nb, Ta, Mo or W, the gap in r²SCAN is typically 0 to 15% below the measured edge of absorption, by our tests."], "caution": "Some of these results are doubtful; see the notes after them.", "values": {"host_band_gap_eV": 5.32, "p_type_limit_above_valence_band_eV": 1.94, "n_type_limit_below_conduction_band_eV": 1.66, "growth_for_these_limits": "the best for each doping"}, "structure": {"cell": {"a": 5.771, "c": 14.967}, "sites": [["Ca", "3a", 0, 0, 0], ["Ca", "3a", 0, 0, 0.4956], ["La", "3a", 0, 0, 0.2241], ["Nb", "3a", 0, 0, 0.71], ["O", "9b", 0.0163, 0.3926, 0.4383], ["O", "9b", 0.066, 0.6712, 0.2839]], "relaxed_in": "r²SCAN", "starting_structure": "a calculated one from the Alexandria database"}, "ground_state": {"method": "r²SCAN", "program": "our DFT code", "energy_above_hull_meV_per_atom": 60, "magnetic_order": "none"}, "notes_on_the_results": {"notes": ["The limits are from vacancies of Ca, La, Nb and O; interstitial Ca, La, Nb and O; the antisites O on Ca, O on La, O on Nb, Ca on O, La on O, La on Ca, Nb on O, Nb on Ca, Nb on La, Ca on La, Ca on Nb and La on Nb. Net charges are in brackets, with any spin. With its electrons paired, each is taken at its usual charges, or, if it has none, at growing charges of both signs, up to one that is too great for it, and beyond 4 only as far as its ions' full charges lead. Unpaired electrons are tried where one of those states has a level for them. A listed state needn't be the defect's stable one anywhere in the gap, and at a high charge may include carriers that the host traps beside it. The supercell has 60 atoms, and its images lie 10.1 Å apart. There, at one mean-value k-point, away from Γ, VASP relaxed 145 defect structures with PBEsol, and then, with r²SCAN, each defect's best at each charge that it held. A relaxation stops, often at its first step in the second functional, once it is predicted to gain under 4 meV more in the first or 8 meV in the second, and that gain is counted. One that runs out of steps may have up to 50 meV left. The size correction (after Kumagai and Oba) uses a static permittivity of 21.", "Aligned by the mean electrostatic potential, HSE06's valence-band top lies 0.71 eV below r²SCAN's, and its conduction-band bottom 0.42 eV above r²SCAN's, whose gap is 4.20 eV with the supercell's settings. HSE06 can make a gap this wide too narrow, and both limits too hopeful. In our tests the limits were up to 0.7 eV too hopeful in main-group oxides and nitrides, and the gaps fell shortest in salts, while those of titanates and a tantalate were about right. The chemical potentials are bounded by the crystal's competing phases, calculated in our DFT code with r²SCAN at 0 K, and by O₂ at 1000 K and 1 bar, with free energies from CODATA and the NIST-JANAF tables. Any lower form of its own formula is ignored. These energies put the crystal 56 meV per atom above its competing phases of other formulas, so it is taken as level with them, which narrows the chemical potentials' range or fixes them. No growth is in equilibrium with so unstable a crystal. Its own atoms' chemical potentials are on average 0.06 eV higher than those that are used, and one element's may be many times that, which could shift a limit either way.", "p-type limit: 1.94 eV, counted from the valence-band top into the gap. With the Fermi level there, La on Ca (+) costs nothing. This is with chemical potentials, counted from the elements at 0 K, of −5.34 eV for Ca, −7.65 eV for La, −8.70 eV for Nb and −1.10 eV for O, in equilibrium with O₂ gas at 1000 K and 1 bar, solid CaO from the Materials Project, solid Ca₄Nb₂O₉ from the Materials Project and solid La₃NbO₇ from the Materials Project.", "In that growth, with the Fermi level at the valence-band top, the formation energies, in the order in which the donors would pin it, are −1.94 eV for La on Ca (+), −3.34 eV for Nb on La (2+), −4.27 eV for Nb on Ca (3+), −2.31 eV for the O vacancy (2+), −5.14 eV for interstitial Nb (5+), −1.66 eV for interstitial Ca (2+), −2.71 eV for interstitial Nb (4+, spin 1/2), −1.59 eV for interstitial La (3+), −1.98 eV for Ca on O (4+), −0.90 eV for Nb on Ca (2+, spin 1/2), −2.11 eV for Nb on O (6+, spin 1/2), −0.13 eV for Nb on O (5+), 0.58 eV for Ca on O (3+, spin 1/2), 2.39 eV for Nb on O (4+, spin 1/2), 1.51 eV for O on Ca (2+, spin 1), 0.83 eV for Nb on La (+, spin 1/2), 1.75 eV for interstitial La (2+, spin 1/2), 1.19 eV for the O vacancy (+, spin 1/2), 5.38 eV for Nb on O (3+), 4.02 eV for Ca on O (2+), 2.16 eV for interstitial Ca (+, spin 1/2), 5.98 eV for O on Nb (2+, spin 3/2), 3.21 eV for O on La (+, spin 1), 7.40 eV for La on O (2+, spin 1/2), 8.71 eV for Nb on O (2+, spin 1/2), 6.89 eV for O on Nb (+, spin 2), 7.80 eV for Ca on O (+, spin 1/2), 11.21 eV for La on O (+, spin 1) and 12.53 eV for Nb on O (+). For O on Ca (+), a lower form of Ca on O (4+), La on O (3+), La on O (5+), a lower form of Nb on O (5+) and Nb on O (7+) there is only a rough estimate from PBEsol, by which each would pin the Fermi level later. La on Ca (+) has 6 O at 2.31 to 2.56 Å, where Ca had 6 O at 2.27 to 2.44 Å, and lies 0.3 Å off the site.", "n-type limit: 1.66 eV, counted from the conduction-band bottom into the gap. With the Fermi level there, Ca on La (−) costs nothing. This is with chemical potentials, counted from the elements at 0 K, of −2.01 eV for Ca, −2.67 eV for La, −0.39 eV for Nb and −4.42 eV for O, in equilibrium with solid CaO from the Materials Project, solid Ca₄Nb₂O₉ from the Materials Project, solid La₃NbO₇ from the Materials Project and solid CaNb₂O₄ from the Materials Project.", "In that growth, with the Fermi level at the conduction-band bottom, the formation energies, in the order in which the acceptors would pin it, are −1.66 eV for Ca on La (−), −2.02 eV for La on Nb (2−), −2.76 eV for Ca on Nb (3−), −2.66 eV for the La vacancy (3−), −1.75 eV for the Ca vacancy (2−), −2.80 eV for O on Ca (4−), −3.09 eV for O on La (5−), −3.38 eV for O on La (6−, spin 1/2), −0.89 eV for interstitial O (2−), −0.81 eV for the Nb vacancy (5−), −0.43 eV for O on La (4−, spin 1/2), 0.44 eV for O on Ca (3−, spin 1/2), 1.35 eV for the La vacancy (2−, spin 1/2), 3.93 eV for O on Nb (5−), 2.36 eV for O on La (3−), 1.94 eV for Ca on Nb (2−, spin 1/2), 2.82 eV for O on Ca (2−), 6.67 eV for O on Nb (4−, spin 1/2), 6.12 eV for Nb on O (3−), 2.13 eV for La on Nb (−, spin 1/2), 2.14 eV for interstitial O (−, spin 1/2), 5.62 eV for O on La (2−, spin 1/2), 9.58 eV for O on Nb (3−), 6.47 eV for Nb on O (2−, spin 1/2), 4.69 eV for Nb on O (−), 12.58 eV for O on Nb (2−, spin 1/2), 6.66 eV for La on O (−), 6.74 eV for O on Ca (−, spin 1/2), 9.26 eV for O on La (−) and 16.31 eV for O on Nb (−, spin 1). Where a defect costs more at a greater charge, by these energies it never takes that charge with the Fermi level in the gap. For the Nb vacancy (4−), O on Nb (7−) and La on O (3−) there is only a rough estimate from PBEsol, by which each would pin the Fermi level later. Ca on La (−) has 6 O at 2.27 to 2.54 Å, where La had 6 O at 2.30 to 2.58 Å.", "Interstitial Ca (3+), O on Ca (4+), O on Ca (3+), O on La (3+), O on La (2+) and O on Nb (3+) are left out, since each doesn't hold that charge here, and takes electrons from the valence band or from distant atoms. Ca on O (2−) and Ca on O (−) are left out, since each doesn't hold that charge here, and gives electrons to the conduction band or to distant atoms. Whether a defect holds a charge was tested only in PBEsol or r²SCAN, so a state that is left out might be held with the Fermi level between r²SCAN's band edge and HSE06's. One of the runs for O on Nb (2+, spin 3/2) gave no usable energy, so a cheaper form may have been missed. A hole or an electron in a wide orbital that is made of a band's own states is taken to move with that band's edge from r²SCAN to HSE06. The formation energies above include that change, which is 0.71 eV for Ca on Nb (2−, spin 1/2)."]}, "run_times": {"this_property": ["Our DFT code, r²SCAN single point (10 atoms, 4×4×4 k-mesh): 8 s on 4 vCPUs (AMD EPYC).", "Our DFT code, HSE06 single point with band energies (10 atoms, 50 k-points, bands at 6 k-points): 46 s on 16 vCPUs (AMD EPYC).", "Our DFT code, r²SCAN single point with band energies (10 atoms, 5×5×5 k-mesh, bands at 4 k-points): 9 s on 4 vCPUs (AMD EPYC).", "Our DFT code, r²SCAN DFPT Γ-point phonons, permittivity and Born charges with their ground state (10 atoms, 4×4×4 k-mesh, further k-points of its own for the field's response): 19 s on 16 vCPUs (AMD EPYC).", "pydefect, finite-size charge corrections, 216 runs: 2 to 3 s each on 4 vCPUs, summing to 7.6 min.", "Its runs, timed or not, include those on the perfect crystal, and any on an element, but not those behind its hull of competing phases."]}}